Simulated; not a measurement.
{"series": "Capture at the levels of S_C in diamond", "what_changes": "the charge", "about": "These values are gathered from the members' own records, and the series may have further members that aren't given here. A pair of members is compared in the methods that have both. The methods disagree on it if two put it in opposite orders, each by more than any stated margin, and it's otherwise too close to tell if one is within that margin. Signs are counted likewise. A percentage is null where the mean size is within the margin. Agreement between methods doesn't show that they're right.", "quantities": [{"quantity": "the level above the valence band, in eV", "methods_and_checks": ["DFT, in supercells of 120 to 224 sites, with the screened hybrid HSE06, r²SCAN with 1/ε∞ of exact exchange (DD-r²SCAN), the middle-range hybrid HISS and plain r²SCAN. Each has its own band edges and its own curves, along the line between the two charges' minima. A small v is a vacancy. HSE06's levels passed their lab check, missing 55 measured ones, mostly in Si, Ge and GaN, by 0.13 eV on average (10% of the gap), while HISS's and r²SCAN's failed it. HSE06's differences within a host missed by 0.14 eV, nearly their own mean size, its only three in oxides were about 0.4 eV too shallow, and no gate oxide or silicon nitride was checked."], "members": [{"member": "(+2/+1)", "HSE06": 2.47, "DD-r²SCAN": 2.55, "HISS": 2.88, "r²SCAN": 1.88}, {"member": "(+1/0)", "note": "Its own record has further notes.", "HSE06": 3.76, "DD-r²SCAN": 4.01, "HISS": 4.3, "r²SCAN": 3.29}, {"member": "(0/-1)", "note": "Its own record has further notes. It's outside the gap in r²SCAN.", "HSE06": 5.21, "DD-r²SCAN": 5.3, "HISS": 5.83, "r²SCAN": 4.43}], "agreement": {"margin": 0.03, "all methods": {"on_each_member's_sign": {"agree": 3, "disagree": 0}, "on_each_pair's_order": {"agree": 3, "disagree": 0}}, "DD-r²SCAN against HSE06": {"on_each_member's_sign": {"agree": 3, "disagree": 0}, "on_each_pair's_order": {"agree": 3, "disagree": 0}, "mean_difference": 0.14, "mean_absolute_difference_as_percent_of_the_mean_size": 3.7, "mean_absolute_difference_in_changes_between_members_as_percent_of_their_mean_size": 6.2}, "HISS against HSE06": {"on_each_member's_sign": {"agree": 3, "disagree": 0}, "on_each_pair's_order": {"agree": 3, "disagree": 0}, "mean_difference": 0.523, "mean_absolute_difference_as_percent_of_the_mean_size": 13.7, "mean_absolute_difference_in_changes_between_members_as_percent_of_their_mean_size": 7.7}, "r²SCAN against HSE06": {"on_each_member's_sign": {"agree": 3, "disagree": 0}, "on_each_pair's_order": {"agree": 3, "disagree": 0}, "mean_difference": -0.613, "mean_absolute_difference_as_percent_of_the_mean_size": 16.1, "mean_absolute_difference_in_changes_between_members_as_percent_of_their_mean_size": 11.3}}}, {"quantity": "the mean of the two charges' relaxation energies, in eV", "methods_and_checks": ["DFT, in supercells of 120 to 224 sites, with the screened hybrid HSE06, r²SCAN with 1/ε∞ of exact exchange (DD-r²SCAN), the middle-range hybrid HISS and plain r²SCAN. Each has its own band edges and its own curves, along the line between the two charges' minima. A small v is a vacancy. These missed their lab check: 20 in HSE06, mostly in GaN, were too large by 0.17 eV on average (53% of their mean), as an offset and not a factor, though changes within a host were good to 28%."], "members": [{"member": "(+2/+1)", "HSE06": 0.48, "DD-r²SCAN": 0.49, "HISS": 0.52, "r²SCAN": 0.44}, {"member": "(+1/0)", "note": "Its own record has further notes.", "HSE06": 0.56, "DD-r²SCAN": 0.55, "HISS": 0.63, "r²SCAN": 0.45}, {"member": "(0/-1)", "note": "Its own record has further notes.", "HSE06": 0.21, "DD-r²SCAN": 0.23, "HISS": 0.3, "r²SCAN": 0.17}], "agreement": {"margin": 0.03, "all methods": {"on_each_member's_sign": {"agree": 3, "disagree": 0}, "on_each_pair's_order": {"agree": 2, "disagree": 0, "too_close_to_tell": 1}}, "DD-r²SCAN against HSE06": {"on_each_member's_sign": {"agree": 3, "disagree": 0}, "on_each_pair's_order": {"agree": 3, "disagree": 0}, "mean_difference": 0.00667, "mean_absolute_difference_as_percent_of_the_mean_size": 3.2, "mean_absolute_difference_in_changes_between_members_as_percent_of_their_mean_size": 8.6}, "HISS against HSE06": {"on_each_member's_sign": {"agree": 3, "disagree": 0}, "on_each_pair's_order": {"agree": 3, "disagree": 0}, "mean_difference": 0.0667, "mean_absolute_difference_as_percent_of_the_mean_size": 16.0, "mean_absolute_difference_in_changes_between_members_as_percent_of_their_mean_size": 14.3}, "r²SCAN against HSE06": {"on_each_member's_sign": {"agree": 3, "disagree": 0}, "on_each_pair's_order": {"agree": 2, "disagree": 0, "too_close_to_tell": 1}, "mean_difference": -0.0633, "mean_absolute_difference_as_percent_of_the_mean_size": 15.2, "mean_absolute_difference_in_changes_between_members_as_percent_of_their_mean_size": 20.0}}}]}